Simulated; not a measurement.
{"formula": "LaAlO3", "space_group": "R-3c", "property": "lattice thermal conductivity", "of": {"temperature_K": 600}, "method": {"name": "the phonons' Boltzmann equation with three-phonon, four-phonon and isotope scattering, and wave-like tunnelling between branches, on forces from r²SCAN", "program": "The DFT code, phono3py 4.13 and FourPhonon 1.3, with our own scripts for the force constants", "known_error": "In our test of r²SCAN near 300 K on 7 crystals with such strongly damped phonons, it was typically a factor of 1.4 from the measured value, and mostly too low."}, "notes": ["The conductivity is a mean over directions, for the perfect lattice as it is at 0 K, whether or not that survives to this temperature.", "The force constants were fitted to the forces in 96 randomly displaced supercells, with Born charges found by perturbation theory with r²SCAN.", "The strongest bonds set the cubic forces' share, which says little of a loosely held atom.", "The carriers' medians are weighted by the heat that each mode carries, and that of the free path needn't be the product of the other two. These medians follow whichever modes still carry the heat, so more scattering can raise them.", "Branches are counted from the lowest at each wavevector.", "The phonons' mesh has 1,215 wavevectors, and a listed mode's share of the heat is that of all its equivalent wavevectors together. The modes nearest Γ also stand for the longer waves that the mesh misses, so their shares, and those of the lowest frequencies, depend on the mesh. The four-phonon rates are sampled at random, so the lifetime and share of a mode that is scattered mostly that way can be far off.", "Tunnelling between branches is in the conductivity, and is left out of the shares of the heat and of the medians. Tunnelling isn't calculated again for any figure in grains, with one isotope or without four-phonon scattering.", "The grains' walls are taken to scatter every phonon.", "Wavevectors q are in the reciprocal axes of the conventional cell.", "The remaining notes are on the crystal's structure and ground state.", "The gap in r²SCAN is typically 20 to 30% too narrow, by our tests."], "caution": "Some of these results are doubtful; see the notes after them.", "values": {"conductivity_W_per_m_K": 5.4, "conductivity_by_axis_W_per_m_K": {"a": 5.1, "b": 5.1, "c": 6.0}, "isotopically_pure_conductivity_W_per_m_K": 5.4, "conductivity_in_100_nm_grains_W_per_m_K": 5.1, "lattice_thermal_diffusivity_mm2_per_s": 1.6, "isochoric_heat_capacity_MJ_per_m3_K": 3.5, "heat_carriers": {"median_free_path_nm": 1.7, "median_speed_km_per_s": 3.6, "median_lifetime_ps": 0.46, "percent_of_heat_capacity_that_carries_half_the_heat": 13}, "frequency_below_which_heat_is_carried_cm-1": {"50%": 252, "90%": 501}, "percent_of_heat_by_frequency_cm-1": {"0 to 100": 29, "100 to 200": 13, "200 to 300": 17, "300 to 400": 15, "400 to 500": 17, "500 to 600": 8, "over 600": 2}, "percent_of_heat_by_branch": {"1": 11, "2": 13, "3": 7, "4": 2, "5": 2, "6": 1, "7 to 30": 64}, "modes_that_carry_the_most_heat": [{"branch": 2, "at": "q = (1/9, 0, 0)", "equivalent_wavevectors": 6, "frequency_cm-1": 34, "speed_km_per_s": 4.5, "lifetime_ps": 9.4, "percent_of_heat": 1.7}, {"branch": 1, "at": "q = (1/9, 0, 0)", "equivalent_wavevectors": 6, "frequency_cm-1": 33, "speed_km_per_s": 4.2, "lifetime_ps": 9.4, "percent_of_heat": 1.5}, {"branch": 2, "at": "q = (1/9, 0, 1/5)", "equivalent_wavevectors": 6, "frequency_cm-1": 41, "speed_km_per_s": 4.3, "lifetime_ps": 11, "percent_of_heat": 1.4}, {"branch": 2, "at": "q = (0, 1/9, 1/5)", "equivalent_wavevectors": 6, "frequency_cm-1": 44, "speed_km_per_s": 4.4, "lifetime_ps": 9.2, "percent_of_heat": 1.3}, {"branch": 3, "at": "q = (1/9, 0, 1/5)", "equivalent_wavevectors": 6, "frequency_cm-1": 71, "speed_km_per_s": 7.0, "lifetime_ps": 2.7, "percent_of_heat": 0.9}, {"branch": 1, "at": "q = (1/9, 1/9, 1/5)", "equivalent_wavevectors": 12, "frequency_cm-1": 56, "speed_km_per_s": 3.9, "lifetime_ps": 5.2, "percent_of_heat": 0.9}, {"branch": 1, "at": "q = (1/9, 0, 1/5)", "equivalent_wavevectors": 6, "frequency_cm-1": 35, "speed_km_per_s": 3.9, "lifetime_ps": 7.8, "percent_of_heat": 0.8}, {"branch": 3, "at": "q = (0, 0, 2/5)", "equivalent_wavevectors": 2, "frequency_cm-1": 79, "speed_km_per_s": 7.0, "lifetime_ps": 9.6, "percent_of_heat": 0.8}], "heat_capacity_weighted_anharmonic_linewidth_percent_of_frequency": 4.6, "cubic_forces_at_classical_thermal_displacements_percent_of_harmonic": 16, "four_phonon_percent_of_heat_carrying_phonons_scattering": 16, "tunnelling_percent_of_conductivity": 18}, "structure": {"cell": {"a": 5.368, "c": 13.11}, "sites": [["La", "6a", 0, 0, 0.25], ["Al", "6b", 0, 0, 0], ["O", "18e", 0.4704, 0, 0.25]], "relaxed_in": "r²SCAN", "starting_structure": "a measured one from the Crystallography Open Database"}, "measured": ["The measured thermal conductivity of the lattice is 11.5 W/(m K), near room temperature, by the heated-bar method, on a single crystal (Stanimirovic et al., Journal of Materials Research, 2001).", "Defects scatter too, so a real sample's value tends to lie below a perfect crystal's."], "ground_state": {"method": "r²SCAN", "program": "dft", "energy_above_hull_meV_per_atom": 0, "magnetic_order": "none"}, "notes_on_the_results": {"notes": ["The conductivity would be 18% higher without four-phonon scattering, and 2% lower in the relaxation-time approximation.", "Our own correction for the longest sound waves, which phono3py's mesh samples poorly, gives 4% of the conductivity.", "At 600 K its phonons are strongly damped. Heat then also shifts their frequencies, which is left out, and can change the value by a third or more.", "A separate calculation of its harmonic spectrum, by frozen waves, found no imaginary mode at its own wavevectors."]}, "run_times": {"this_property": ["Drawing of randomly displaced supercells: 2 s on 4 vCPUs (AMD EPYC).", "r²SCAN single point, 98 runs: from 11 s (30 atoms, 9 k-points) to 44 s (50 atoms, 9 k-points) on 4 vCPUs (Intel Xeon), summing to 48 min.", "r²SCAN single point, 2 runs (50 atoms, 16 k-points): 15 to 19 s each on 16 vCPUs.", "r²SCAN DFPT permittivity and Born charges with their ground state (10 atoms, 108 k-points, 144-point k-mesh for the field's response in a reduced basis): 1.7 min on 4 vCPUs (AMD EPYC).", "phono3py and FourPhonon, phonon Boltzmann transport with three-phonon scattering and randomly sampled four-phonon processes, after a fit of force constants to given forces (10 atoms, 1,215 three-phonon q-points): 3.3 min on 16 vCPUs (AMD EPYC).", "Together these used 4.4 vCPU-hours."]}}